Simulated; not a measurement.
{"formula": "Sr2MgNiSn6", "space_group": "P-3m1", "property": "optical response and colour of a metal", "method": {"name": "r²SCAN", "program": "dft", "known_error": "In our tests on 21 metals, its reflectance near 633 nm missed the measured one by 4 percentage points in the median, but by 19 to 28 in copper, TiN and AuAl₂, and in an earlier test by 38 in VN."}, "notes": ["The spectrum is that of independent particles, without local fields or spin–orbit coupling. The free electrons' damping isn't calculated, but taken as 0.1 eV. The transitions between bands are smeared by 0.1 eV, and their lifetimes, which would smooth peaks and dips, are left out.", "A reflectance is a flat surface's at normal incidence, and the colour is that of its mirror reflection in daylight. They and ε are means over polarisations. The film is free-standing and has that mean ε, and the sunlight is AM1.5G. The sphere is far smaller than the wavelength, and a value for a range is a mean over photon energy.", "The lowest plasmon is taken as the first energy at which ε₁ rises through zero with an ε₂ under 2, or under 5 if that zero is sharp. The strongest peak of energy loss can lie far higher. Over 8 eV ε₁ often grazes zero, so the plasmon can be many eV wide, and another zero could have counted. Its energy hasn't been tested against measurement.", "The remaining notes are on the crystal's structure and ground state.", "r²SCAN puts grey tin, the reference for Sn, about 0.1 eV per atom too far below white tin, the metal (against the real difference in Mehl et al., arXiv:2010.07168). So a metal's formation energy can be about 0.1 eV too high for each Sn atom, as our fit to measured intermetallics also finds, with a wide scatter. That changes its energy above the hull only where elemental Sn is a competing phase."], "values": {"unscreened_plasma_energy_of_free_electrons_eV": 3.82, "least_unscreened_plasma_energy_over_polarisations_eV": 3.08, "polarisation_of_plasmon_and_onset": "across c", "lowest_plasmon_eV": 12.37, "interband_onset_eV": null, "reflectance_percent": {"450 nm": 60, "550 nm": 58, "633 nm": 62, "650 nm": 62}, "permittivity_at_633_nm": {"ε1": -9.0, "ε2": 22}, "interband_ε2": {"0.5 eV": 90, "0.75 eV": 55, "1 eV": 37, "1.25 eV": 29, "1.5 eV": 30, "2 eV": 21, "3 eV": 13, "5 eV": 5.2}, "plasmonic_quality_−ε1/ε2_at_633_nm": 0.4, "colour_CIELAB": {"L*": 81, "a*": 2, "b*": -1, "C*": 3}, "sunlight_absorbed_by_an_opaque_piece_percent": 36, "daylight_through_a_10_nm_film_percent": 22, "width_of_hyperbolic_range_eV": 0.0, "absorption_of_a_small_sphere_in_water_um2_per_um3": {"400 to 700 nm": 14, "700 to 1350 nm": 5.1}, "mean_interband_ε2_from_800_to_2500_nm": 43}, "structure": {"cell": {"a": 6.954, "c": 6.402}, "sites": [["Sr", "2d", "1/3", "2/3", 0.1845], ["Mg", "1a", 0, 0, 0], ["Ni", "1b", 0, 0, 0.5], ["Sn", "6i", 0.1891, 0.8109, 0.698]], "relaxed_in": "r²SCAN", "starting_structure": "a calculated one from the Alexandria database"}, "ground_state": {"method": "r²SCAN", "program": "dft", "energy_above_hull_meV_per_atom": 129, "magnetic_order": "none"}, "notes_on_the_results": {"notes": ["The free electrons' plasma energy is 3.82 eV (4.1 across c and 3.1 along c). The plasmon is given for light polarised across c, where the crystal conducts best. With the transitions between bands, the lowest plasmon lies at 12.37 eV, where that polarisation's ε₁ rises through zero and ε₂, with the free electrons' part, is 0.30.", "For light polarised across c, the ε₂ of the transitions between bands is already over 1 at 0.3 eV, the lowest energy that is looked at, so no onset is given. A clear window, in which it stays under 1 just above the plasmon, is looked for only where the plasmon lies under 5 eV.", "At 633 nm, by axis, ε is −14 + 27i across c and 0.57 + 14i along c. Depending on the polarisation, it reflects 69% across c and 47% along c, a contrast of 22 points.", "The absorption of a small sphere of it in water has no strong, clear peak between 0.5 and 5 eV, but rises to 95 μm² per μm³ by 5 eV. The sphere's plasmon needs ε₁ near −3.5 and a small ε₂.", "From 1.88 eV to 2.88 eV, ε₁ is negative for one polarisation and positive for another. But to count as hyperbolic it has to be larger in size than ε₂ in both, and no such range is 0.05 eV wide. Within that stretch it comes nearest at 2.64 eV, where ε is −12 + 16i across c and 3.7 + 14i along c."]}, "run_times": {"this_property": ["r²SCAN single point with independent-particle optics (10 atoms, 336 k-points, 157 bands, k·p interpolation between the k-points): 2.9 min on 4 vCPUs (Intel Xeon)."]}}